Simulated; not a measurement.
{"formula": "Hg3CdS4", "space_group": "Pmn2_1", "property": "Pockels effect", "method": {"name": "r²SCAN perturbation theory for χ⁽²⁾, the Raman tensors and the Born charges, and r²SCAN+rVV10 finite displacements for the vibrations at Γ, in a clamped cell at 0 K and at low optical frequency", "program": "The DFT code, with our own scripts for combining those by Veithen, Gonze and Ghosez's formula", "known_error": "The error of these figures isn't known, since our tests against measurement counted no such run."}, "notes": ["The values leave out spin–orbit coupling."], "caution": "Some of these results are doubtful; see the notes after them.", "structure": {"cell": {"a": 8.323, "b": 7.209, "c": 6.791}, "sites": [["Hg", "2a", 0, 0.1672, 0], ["Hg", "4b", 0.2497, 0.3333, 0.4999], ["Cd", "2a", 0, 0.8327, 0.4997], ["S", "2a", 0, 0.1641, 0.6231], ["S", "2a", 0, 0.8332, 0.1262], ["S", "4b", 0.2486, 0.6673, 0.6229]], "relaxed_in": "r²SCAN+rVV10", "starting_structure": "a calculated one from the Alexandria database"}, "values": {"largest_r_pm_per_V": null, "largest_n3r_pm_per_V": null, "largest_n3r_over_the_permittivity_along_the_field_pm_per_V": null}, "ground_state": {"method": "r²SCAN+rVV10", "program": "dft", "energy_above_hull_meV_per_atom": 36, "magnetic_order": "none"}, "notes_on_the_results": {"notes": ["This run failed a check, so its figures are only in these notes, as calculated, and aren't given as values. In r²SCAN+rVV10 the gap is only 0.27 eV, under our limit of 0.3 eV, below which a response of third order may be far off. In r²SCAN+rVV10 the least direct gap is only 0.27 eV, under our limit of 0.7 eV, below which a response of third order depends strongly on the gap, and may not be converged. In r²SCAN+rVV10 the least direct gap is only 0.27 eV, under our limit of 0.3 eV, below which the response to a field may not be converged.", "The electrons' response keeps r²SCAN's own gap, which is about 0.3 eV on its k-mesh, though a mesh can miss the band edges. The cell is clamped, as above its acoustic resonances, so the part that a piezoelectric strain adds is left out.", "r in pm/V, with its electrons' and its ions' parts in brackets, and x, y and z along a, b and c: r₃₃ = +18.8 (+8.21, +10.6), r₅₁ = −2.08 (+0.64, −2.72), r₄₂ = −1.99 (+0.54, −2.54), r₂₃ = −1.38 (+0.53, −1.91), r₁₃ = −1.31 (+0.62, −1.93), and symmetry gives the rest.", "The largest coefficient for any polarisation of the light and direction of the field is 18.8 pm/V, for light polarised along c and a field along c. The clamped permittivity along that field is 17.4.", "Of that coefficient, taken as positive, the electrons give +8.21 pm/V and the ions +10.6. The ions' largest parts come from the vibrations at 185 cm⁻¹ (+7.31 pm/V, with its kinetic energy 82% on S and 11% on Cd) and 46 cm⁻¹ (+1.59 pm/V, with 56% on Hg and 36% on Cd).", "The electrons' refractive index n at low frequency is 2.967 for light polarised along a, 2.959 along b and 2.923 along c. A field E changes the refractive index n by −n³rE/2.", "The product n³r reaches 471 pm/V, for about the same light and field as r.", "The ratio of n³r to the clamped permittivity along the field reaches 27.0 pm/V, for about the same light and field as r.", "The remaining notes are on the crystal's structure and ground state.", "In r²SCAN+rVV10, a gap as narrow as this crystal's is often half the real one, or less."]}, "run_times": {"this_property": ["r²SCAN DFPT Raman tensors and χ⁽²⁾ with their ground state (16 atoms, 48 k-points, 392-point k-mesh for the density and further k-points of its own for the field's response): 1.7 h on 16 vCPUs (Intel Xeon).", "r²SCAN+rVV10 finite-difference Γ-point phonons with their ground state (16 atoms, 96 k-points): 5.2 min on 16 vCPUs (AMD EPYC).", "r²SCAN DFPT permittivity and Born charges with their ground state (16 atoms, 96 k-points, further k-points of its own for the field's response): 3.8 min on 16 vCPUs (AMD EPYC).", "Together these used 29 vCPU-hours."]}}